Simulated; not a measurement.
{"formula": "FeRhAl2", "space_group": "P4/mmm", "property": "magnetic ordering temperature, exchange couplings and magnons", "method": {"name": "r²SCAN linear response, with a classical Monte Carlo", "program": "The DFT code and UppASD 6.0.2"}, "notes": ["The spins are turned slightly, with all the electrons free to relax, and the energy is mapped on E = −Σ J e·e over pairs of unit vectors, so a positive J favours parallel spins.", "The model leaves out anisotropy, which can hold a collinear order against a small gain.", "The Curie–Weiss temperature is much rougher than an ordering temperature, and can have the wrong sign where couplings compete.", "A coupling's neighbours are the number of such pairs that an atom of its first site has, on average.", "The remaining notes are on the crystal's structure and ground state.", "r²SCAN puts the magnetic metals Cr, Fe and Co too low in energy beside many of their compounds, so one that has been made can seem unstable, most of all where that element is among its competing phases.", "r²SCAN can give a metal moments that are too large, or that the real one lacks, and can choose the wrong order."], "caution": "Some of these results are doubtful; see the notes after them.", "structure": {"cell": {"a": 2.884, "c": 6.221}, "sites": [["Fe", "1a", 0, 0, 0], ["Rh", "1b", 0, 0, 0.5], ["Al", "2h", 0.5, 0.5, 0.2508]], "relaxed_in": "r²SCAN", "starting_structure": "a calculated one from the Alexandria database"}, "values": {"neel_temperature_K": null, "mean_field_temperature_K": null, "curie_weiss_temperature_K": -271, "model_keeps_the_order": false, "magnon_bandwidth_meV": null, "mean_spins_with_what_they_induce_μB": {"Fe": 2.03}, "chief_couplings": [{"pair": "Fe–Fe", "distance_Å": 2.88, "neighbours": 4, "spins": "opposed", "J_meV": 34.6}, {"pair": "Fe–Fe", "distance_Å": 4.08, "neighbours": 4, "spins": "parallel", "J_meV": 3.9}, {"pair": "Fe–Fe", "distance_Å": 5.77, "neighbours": 4, "spins": "parallel", "J_meV": -5.6}, {"pair": "Fe–Fe", "distance_Å": 6.22, "neighbours": 2, "spins": "parallel", "J_meV": -2.3}, {"pair": "Fe–Fe", "distance_Å": 6.45, "neighbours": 8, "spins": "opposed", "J_meV": -2.2}, {"pair": "Fe–Fe", "distance_Å": 6.86, "neighbours": 8, "spins": "opposed", "J_meV": -13.5}, {"pair": "Fe–Fe", "distance_Å": 8.65, "neighbours": 4, "spins": "opposed", "J_meV": -3.9}]}, "ground_state": {"method": "r²SCAN", "program": "dft", "energy_above_hull_meV_per_atom": 35, "magnetic_order": "antiferromagnetic"}, "notes_on_the_results": {"notes": ["In this calculation it is a metal. The moment on Rh (0.11 μB) counts as induced, and not as a spin. Induced moments are by Hirshfeld's partitioning.", "All of one atom's couplings add up to: Fe −28.3 meV. In such a sum each counts as positive where it favours this order. The model fades them out between 12 and 24 Å, and each sum is of the faded ones, though the chief couplings are given whole. Couplings that aren't listed change these sums markedly. In the model, parallel spins lie 21 meV per spin above this order, with the structure held.", "Cooled in UppASD, the model ends in another collinear order, 140 meV per spin below this order. In that state the Fe–Fe pairs at 2.88 Å that are opposed in this order have a mean cosine of +1.00, and the Fe–Fe pairs at 6.45 Å that are opposed in this order have a mean cosine of +1.00.", "In a classical Monte Carlo (UppASD) the cooled state orders at 750 K, against 968 K in mean field. Since that state isn't the collinear order that was calculated, neither of its temperatures is given as a value. Couplings from small turns may not hold so far from the calculated order, so they suggest only that turning some spins would lower it.", "The response is on a k-mesh of 864 points, with a smearing of 0.1 eV.", "A metal's distant couplings converge slowly. In our test on 142 metals of up to 16 atoms, by the force theorem, a k-mesh 1.5 times as fine, with the couplings faded out by 36 Å, changed the mean-field temperature by a median 1%. It changed those stiffnesses and magnon speeds that we would give as values by a median 3%, and one in ten by over 14%, and it reversed the order's stability against small turns in 9 of the metals."]}, "run_times": {"this_property": ["r²SCAN single point (8 atoms, 150 k-points, spin-polarised, light settings): 6 s on 4 vCPUs (AMD EPYC).", "r²SCAN single point with exchange couplings (8 atoms, 864 k-points, spin-polarised): 6.2 min on 4 vCPUs (Intel Xeon).", "UppASD, classical Heisenberg Monte Carlo temperature scan with the model's ground state (2 spins and 1,114 couplings per cell, supercells of some thousands of spins): 5.7 min on 4 vCPUs (Intel Xeon).", "Together these used 48 vCPU-minutes."]}}